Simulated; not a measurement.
{"formula": "LuPtP", "space_group": "P-6m2", "property": "orbital make-up of the electronic states", "method": {"name": "r²SCAN, with Löwdin's projections of the states", "program": "our DFT code", "known_error": "In our tests on 61 crystals, our DFT code and VASP agreed within 0.05 eV on a centre and 1 point on a share nine times in ten, but another choice of orbitals often changes a share by 10 to 60% of itself, and typically moves a centre by 0.1 eV, or by 0.3 for an early metal's d and 0.7 for a metal's p."}, "notes": ["Our DFT code projects the states on free atoms' orbitals, made orthogonal by Löwdin's method, and our own script averages over energy, so counts and shares are approximate.", "A shell's centre is the mean energy of the middle 80% of its filled states, over all its element's atoms, and its marks are the means around their 10% and 90% points. Its count includes its share of the bonds, so a formally empty shell has one too.", "Energies are from the Fermi level, and states are counted down to −12 eV, or −17 for Lu 5d and P 3p. A shell may have gaps between its marks, so its centre is a mean and needn't be a level. Weight in a distant band can pull a mark far out, and the centre too.", "Densities of states are of both spins, and are converged to about 5%, except beside narrow peaks and in dips. Those at the Fermi level are averaged over about 0.1 eV, so beside a steep edge they take in its tail.", "The rest of the states lies in shells that aren't named, such as most elements' outer s, or in no orbital, as between the atoms. Most metals' empty p shells aren't projected on, so their neighbours' counts and shares take in part of that weight.", "The d shell of Lu is wide enough to take in part of the neighbours' states, so its weight in the filled states and at the Fermi level can be too high.", "r²SCAN puts Lu's filled 4f levels too high, so their centre is too shallow.", "These states are calculated without spin–orbit coupling, which would split Lu 4f and Pt 5d."], "values": {"filled_shells": {"Lu 5d": {"electrons_per_atom": 2.1, "centre_eV": -3.49, "lower_mark_eV": null, "upper_mark_eV": -0.4}, "Lu 4f": {"electrons_per_atom": 14.0, "centre_eV": -5.21, "lower_mark_eV": -5.3, "upper_mark_eV": -5.1}, "Pt 5d": {"electrons_per_atom": 8.9, "centre_eV": -4.2, "lower_mark_eV": -6.4, "upper_mark_eV": -1.9}, "P 3p": {"electrons_per_atom": 3.8, "centre_eV": -4.37, "lower_mark_eV": -7.1, "upper_mark_eV": -1.0}}, "states_at_the_fermi_level_per_eV_per_atom": 0.32, "mean_states_per_eV_per_atom_in_ranges_from_the_fermi_level": {"−1.5 to 0 eV": 0.47, "−0.3 to 0 eV": 0.36, "0 to 0.3 eV": 0.29, "0 to 1.5 eV": 0.34}, "shares_at_the_fermi_level_percent": {"Lu 5d": 47, "P 3p": 19, "Pt 5d": 18, "the rest": 15}, "states_at_the_fermi_level_per_eV_per_atom_of_its_element": {"Lu 5d": 0.46, "Lu 4f": 0.002, "Pt 5d": 0.18, "P 3p": 0.19}}, "structure": {"cell": {"a": 4.068, "c": 3.803}, "sites": [["Lu", "1a", 0, 0, 0], ["Pt", "1d", "1/3", "2/3", 0.5], ["P", "1f", "2/3", "1/3", 0.5]], "relaxed_in": "r²SCAN", "starting_structure": "a calculated one from the Materials Project"}, "ground_state": {"method": "r²SCAN", "program": "our DFT code", "energy_above_hull_meV_per_atom": 0, "magnetic_order": "none"}, "notes_on_the_results": {"notes": ["Part of Lu 5d lies far down, among the s bands, which pull its lower mark down to −9.7 eV, so that isn't given as a value.", "Within 1.5 eV of the Fermi level the density of states, per eV and atom and averaged over about 0.1 eV, is highest (0.68) at −1.45 eV. Within 1.5 eV of the Fermi level it is lowest (0.24) at +0.55 eV."]}, "run_times": {"this_property": ["Our DFT code, r²SCAN single point with density of states (3 atoms, 900 k-points, 6,137-point k-mesh for the density of states): 21 s on 4 vCPUs (AMD EPYC)."]}}